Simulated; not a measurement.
{"formula": "Ba3Sb2(PO4)4", "space_group": "C2/c", "property": "Bader charges", "method": {"name": "r²SCAN, with Bader's analysis of the density", "program": "our DFT code", "known_error": "In our tests on over 100 crystals, our DFT code's and VASP's mean charges of an element differed by 0.01 e in the median, and by about 0.3 e at most, in perchlorates, where our DFT code's match a calculation with all the electrons."}, "notes": ["Sites are numbered by element in the order of the structure's list, and are given only where an element's atoms differ by 0.05 e or more.", "A Bader charge is not an oxidation state: in a salt it's usually smaller, and in an alloy it also counts how the atoms share the space.", "Our own script averages the atoms' charges, and gives any maximum of the density on a bond between two like atoms of a non-metal or metalloid to those atoms.", "The values leave out spin–orbit coupling.", "The remaining notes are on the crystal's structure and ground state.", "The gap in r²SCAN is typically 20 to 30% too narrow, by our tests."], "structure": {"cell": {"a": 20.6, "b": 8.521, "c": 8.96, "beta": 108.05}, "sites": [["Ba", "4e", 0, 0.039, 0.25], ["Ba", "8f", 0.2163, 0.0669, 0.7736], ["Sb", "8f", 0.0853, 0.4603, 0.6968], ["P", "8f", 0.1171, 0.2065, 0.0091], ["P", "8f", 0.144, 0.3073, 0.4483], ["O", "8f", 0.0667, 0.3076, 0.3778], ["O", "8f", 0.08, 0.0707, 0.0585], ["O", "8f", 0.0856, 0.3669, 0.0397], ["O", "8f", 0.1028, 0.2034, 0.8282], ["O", "8f", 0.163, 0.3615, 0.6255], ["O", "8f", 0.169, 0.4443, 0.359], ["O", "8f", 0.1807, 0.1559, 0.446], ["O", "8f", 0.1938, 0.2018, 0.0918]], "relaxed_in": "r²SCAN", "starting_structure": "a calculated one from the Open Quantum Materials Database"}, "values": {"mean_charges_e": {"Ba": 1.71, "Sb": 2.07, "P": 3.85, "O": -1.54}, "charges_of_unlike_sites_e": {"O1": -1.56, "O2": -1.58, "O3": -1.52, "O4": -1.55, "O5": -1.5, "O6": -1.48, "O7": -1.57, "O8": -1.58}, "mean_basin_volumes_Å3": {"Ba": 24.2, "Sb": 19.2, "P": 2.8, "O": 15.7}}, "ground_state": {"method": "r²SCAN", "program": "our DFT code", "energy_above_hull_meV_per_atom": 0, "magnetic_order": "none"}, "run_times": {"this_property": ["Our DFT code, r²SCAN single point with Bader charges (50 atoms, 60 k-points): 53 s on 16 vCPUs (AMD EPYC)."]}}